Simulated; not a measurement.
{"formula": "EuHgSnS4", "space_group": "Ama2", "property": "effective masses", "method": {"name": "r²SCAN+rVV10 without spin–orbit coupling or phonons, as the bare bands' conductivity masses, averaged over each edge's carriers at 300 K", "program": "The DFT code and BoltzTraP2 26.3.1", "known_error": "We have no test on magnets or on bands as narrow as its holes', whose masses depend strongly on the functional, and whose real carriers often hop as small polarons."}, "notes": ["A carrier's mass is the harmonic mean over directions.", "The distance to the next band is the least at one k-point, among the states within 0.1 eV of the edge.", "The masses are averaged over magnetic domains.", "The moments are held in their order, which a real crystal may have lost at 300 K. Another order, even of nearly the same energy, can halve or double a heavy mass.", "Values are capped at 50 mₑ. A heavier mass is only rough, and the interpolation's noise can make it far too light.", "r²SCAN+rVV10 puts europium's filled 4f states too high, so the holes here may be theirs where a real crystal's aren't.", "The remaining notes are on the crystal's structure and ground state.", "r²SCAN can make the volume of a compound of divalent Eu 5% too small.", "r²SCAN puts europium's filled 4f states too high, so the real gap may be much wider than r²SCAN's.", "The ground state's band edges weren't searched for again with spin–orbit coupling, so its gap with that may be too wide. The ground state's two gaps alone don't show whether spin–orbit coupling has inverted the bands.", "With spin–orbit coupling a gap in r²SCAN+rVV10 is usually too narrow, unless the bands are inverted, so it needn't be nearer the real one than the gap without.", "r²SCAN+rVV10 can choose the wrong magnetic order, or give one to a crystal that really has none."], "caution": "Some of these results are doubtful; see the notes after them.", "structure": {"cell": {"a": 10.251, "b": 10.302, "c": 6.617}, "sites": [["Eu", "4a", 0, 0, 0], ["Hg", "4b", 0.25, 0.176, 0.4616], ["Sn", "4b", 0.25, 0.2886, 0.9905], ["S", "4b", 0.25, 0.0832, 0.8024], ["S", "4b", 0.25, 0.4468, 0.7313], ["S", "8c", 0.0678, 0.2663, 0.2198]], "relaxed_in": "r²SCAN+rVV10", "starting_structure": "a calculated one from the Open Quantum Materials Database"}, "values": {"electron_mass_mₑ": 0.5, "electron_masses_by_direction_mₑ": {"along c": 0.26, "along a": 0.74, "along b": 1.2}, "electron_density_of_states_mass_mₑ": 0.58, "effective_density_of_conduction_states_at_300_K_per_cm3": 1.1e+19, "distance_to_the_next_conduction_band_of_its_spin_eV": 0.01, "hole_mass_mₑ": "over 50", "hole_masses_by_direction_mₑ": {"along b": "over 50", "along a": "over 50", "along c": "over 50"}, "hole_density_of_states_mass_mₑ": 45, "effective_density_of_valence_states_at_300_K_per_cm3": 7.6e+21, "distance_to_the_next_valence_band_of_its_spin_eV": 0.0}, "ground_state": {"method": "r²SCAN+rVV10", "program": "dft", "energy_above_hull_meV_per_atom": 62, "magnetic_order": "antiferromagnetic"}, "notes_on_the_results": {"notes": ["Spin–orbit coupling, which is left out, takes much of r²SCAN+rVV10's gap, so the real masses may be far from these, and even several times lighter.", "Holes: 340 mₑ along b, 370 along a and 410 along c, with a harmonic mean of 370. Their density-of-states mass, with all bands and valleys, is 45.2 mₑ. At the edge's own wavevector, the next band of its spin lies 0.02 eV lower. Among the states within 0.1 eV of the edge, that vertical distance falls to zero.", "The gap of these bands, 0.19 eV, is well under HSE06's, 1.59, so a light band's mass is probably too light.", "The magnetic cell is twice as large as the crystal's primitive cell. That folds the bands, so the next band can be the same one, brought from another wavevector."]}, "run_times": {"this_property": ["r²SCAN+rVV10 single point with band energies, 7 runs (28 atoms, 72 k-points, spin-polarised): from 47 s (bands at 1 k-point) to 9.1 min (bands at 320 k-points) on 16 vCPUs (AMD EPYC), summing to 35 min.", "BoltzTraP2, band interpolation and Boltzmann transport (28 atoms, 34 bands, 726 irreducible k-points): 21 s on 4 vCPUs (Intel Xeon).", "Together these used 9.4 vCPU-hours."]}}